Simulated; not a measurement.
{"formula": "ScSbTe3", "space_group": "Pnma", "property": "point defect", "of": {"defect": "F on Te's site", "site": ["Te", "4c", 0.4944, 0.25, 0.6212]}, "method": {"name": "HSE06 supercell at one k-point, with the atoms held where r²SCAN+rVV10 left them after a search in PBEsol, and corrected for its size", "program": "VASP 6.6.1, with our DFT code for the band gap and the permittivities, and pydefect 0.10.1 for the correction", "known_error": "Twenty donors' levels were 0.13 eV from measured ones on average, but the eight deeper than 0.1 eV were 0.3 off and the worst 1.2."}, "notes": ["Charges from +1 to −1 were calculated, in a supercell of 60 atoms whose images lie 10.5 Å apart. There, at one mean-value k-point, away from Γ, VASP relaxed 15 defect structures with PBEsol, and then, with r²SCAN+rVV10, the best at each charge that the defect held. A relaxation stops, often at its first step in the second functional, once it is predicted to gain under 4 meV more in the first or 8 meV in the second, and that gain is counted. One that runs out of steps may have up to 50 meV left. The size correction (after Kumagai and Oba) uses a static permittivity of 19 to 35 by axis. Of three sites it is on the one that is lowest at a charge of +1, by 0.02 and 0.48 eV in PBEsol. Its other charges were started only there, and on another site its levels may differ.", "Only the nearest neighbours are listed, so longer bonds may be left out.", "The remaining notes are on the crystal's structure and ground state.", "Without spin–orbit coupling, a narrow gap in r²SCAN+rVV10 of a compound of Sb, Te, Hg or Tl can be too wide as well as too narrow.", "With spin–orbit coupling a gap in r²SCAN+rVV10 is usually too narrow, so it needn't be nearer the real one than the gap without."], "caution": "The crystal's structure or ground state is in some doubt; see the notes after the results.", "values": {"host_band_gap_eV": 1.15, "stable_charges": [1, -1], "transition_levels": [{"charges": "+1/-1", "above_valence_band_eV": 0.86, "below_conduction_band_eV": 0.3}]}, "structure": {"cell": {"a": 10.54, "b": 4.187, "c": 14.708}, "sites": [["Sc", "4c", 0.1518, 0.25, 0.0357], ["Sb", "4c", 0.047, 0.25, 0.6447], ["Te", "4c", 0.1666, 0.25, 0.4688], ["Te", "4c", 0.2885, 0.25, 0.2102], ["Te", "4c", 0.4944, 0.25, 0.6212]], "relaxed_in": "r²SCAN+rVV10", "starting_structure": "a calculated one from the Alexandria database"}, "ground_state": {"method": "r²SCAN+rVV10", "program": "our DFT code", "energy_above_hull_meV_per_atom": 21, "magnetic_order": "none"}, "notes_on_the_results": {"notes": ["VASP then ran HSE06 on three of the defect's structures and on the perfect cell, with the atoms held. Those are the states that were stable in r²SCAN or might become so, and the hybrid hasn't tested any other charge. The valence-band top is the perfect cell's highest level, moved by r²SCAN's step from its k-point to the true top, and the gap of 1.2 eV is HSE06's by our DFT code. These values leave out spin–orbit coupling, which narrows the ground state's gap by 0.16 eV.", "As the Fermi level rises through the gap, the defect's charge goes from +1 to −1. (+1/−1) lies 0.86 eV above the valence-band top and 0.30 eV below the conduction-band bottom. It takes more than one electron at once (negative U), and there the charge 0 lies 0.18 eV higher.", "Counting from the valence-band top, the study from r²SCAN+rVV10's energies, in the same gap, has (+1/−1) at 0.80 eV.", "At a charge of +1, it has 2 Sc at 2.06 to 2.08 Å, where Te had 3 Sc at 2.84 to 2.89 Å (of which 1 Sc is now 3.34 Å away), and lies 1.0 Å off the site. At a charge of −1, it has 2 Sc at 2.05 Å, where Te had 3 Sc at 2.84 to 2.89 Å (of which 1 Sc is now 3.63 Å away), and lies 1.0 Å off the site, and one Te atom has moved 1.5 Å towards the defect's site.", "The remaining notes are on the crystal's structure and ground state.", "The ground state's band edges weren't searched for again with spin–orbit coupling, so its gap with that may be too wide."]}, "run_times": {"this_property": ["Our DFT code, r²SCAN single point, 2 runs (20 atoms): 11 s (16 k-points) and 35 s (60 k-points) on 4 vCPUs.", "Our DFT code, r²SCAN single point with band energies, 2 runs (20 atoms, 48 k-points): 9 s (bands at 12 k-points) and 27 s (bands at 75 k-points) on 16 vCPUs (AMD EPYC).", "Our DFT code, r²SCAN single point with band energies (20 atoms, 32 k-points, bands at 4 k-points): 28 s on 4 vCPUs (Intel Xeon 6975P-C).", "Our DFT code, HSE06 single point with band energies (20 atoms, 24 k-points, bands at 5 k-points): 6.2 min on 32 vCPUs (AMD EPYC).", "Our DFT code, r²SCAN DFPT Γ-point phonons, permittivity and Born charges with their ground state (20 atoms, 48 k-points, 180-point k-mesh for the density and further k-points of its own for the field's response): 19 s on one H100 GPU.", "Our DFT code, r²SCAN DFPT Γ-point phonons with their ground state (20 atoms, 144 k-points): 6.0 min on 16 vCPUs (AMD EPYC).", "pydefect, finite-size charge corrections, 16 runs: 2 to 4 s each on 4 vCPUs, summing to 42 s.", "Its runs, timed or not, include those on the perfect crystal, and the semilocal search for the defect's structures."]}}